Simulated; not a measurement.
{"formula": "K2Zr3OF12", "space_group": "R-3m", "property": "relaxed structure and formation energy", "method": {"name": "r²SCAN", "program": "dft", "known_error": "On oxides and halides in our tests, it missed measured formation enthalpies by 0.07 eV per atom and volumes by 1% on average. Its competing phases and elements may have used any of our builds. Put on one zero, their energies agreed within 0.13 meV per atom in nine of ten, but about one magnetic run in fifty ended in another state."}, "notes": ["A learned potential took the relaxation's first steps, and DFT finished it. No distortion of lower symmetry was looked for, except any that an order of spins or orbitals brings, so the crystal may be unstable against one.", "The hull is built from a list of measured and predicted phases of these elements, in the same method. Most of those were relaxed by a learned potential and then loosely by DFT, which in a few left the potential's cell as it was.", "In our tests the cohesive energies of 22 transition metals missed by 0.4 eV per atom on average, and a compound carries its elements' errors in proportion.", "A label such as K1 counts that element's sites, in the structure's order.", "The formation energy is relative to bcc K, ω-Zr (lower in r²SCAN than its usual form), O₂ molecules and F₂ molecules.", "Our list of phases has no other structure of this formula, so none was compared.", "The gap of a halide in r²SCAN is typically 25 to 35% too narrow, by our tests."], "structure": {"cell": {"a": 7.697, "c": 28.701}, "sites": [["K", "3a", 0, 0, 0], ["K", "3b", 0, 0, 0.5], ["K", "6c", 0, 0, 0.1371], ["Zr", "18h", 0.1513, 0.8487, 0.2707], ["O", "6c", 0, 0, 0.286], ["F", "18f", 0.349, 0, 0], ["F", "18h", 0.1118, 0.8882, 0.5914], ["F", "18h", 0.1442, 0.8558, 0.2016], ["F", "18h", 0.162, 0.838, 0.9228]], "relaxed_in": "r²SCAN", "before_relaxation": {"source": "a measured one from the Crystallography Open Database", "space_group": "R-3m", "cell": {"a": 7.689, "c": 28.87}, "sites": [["K", "3a", 0, 0, 0], ["K", "3b", 0, 0, 0.5], ["K", "6c", 0, 0, 0.1364], ["Zr", "18h", 0.1513, 0.8487, 0.2711], ["O", "6c", 0, 0, 0.283], ["F", "18f", 0.3376, 0, 0], ["F", "18h", 0.1119, 0.8881, 0.594], ["F", "18h", 0.1473, 0.8527, 0.2019], ["F", "18h", 0.1574, 0.8426, 0.9233]]}}, "values": {"formation_energy_eV_per_atom": -3.891, "energy_above_hull_meV_per_atom": 0, "cohesive_energy_eV_per_atom": 5.68, "band_gap_eV": 6.34, "gap_is_direct": true, "least_direct_gap_eV": 6.34, "density_g_per_cm3": 4.03, "volume_Å3_per_atom": 13.63, "magnetic_order": "none", "dimensions_of_bonding": 3, "is_polar": false, "nearest_neighbours_Å": {"Zr–F": 1.98, "Zr–O": 2.06, "K–F": 2.67}, "neighbours": {"K1": "12 F (6 at 2.69 and 6 at 3.09 Å) [distorted KF₁₂ cuboctahedron; 6 more F at 3.66 Å]", "K2": "12 F (6 at 2.71 and 6 at 3.02 Å) [distorted KF₁₂ icosahedron]", "K3": "6 F (3 at 2.67 and 3 at 2.76 Å) [KF₆ octahedron, angles 77 to 99°; 3 more F at 3.45 Å]", "Zr": "7 F (1 at 1.98, 4 at 2.15 and 2 at 2.20 Å) and 1 O at 2.06 Å", "O": "3 Zr at 2.06 Å", "F1": "2 Zr at 2.15 Å (115° apart) and 1 K at 2.69 Å", "F2": "2 Zr at 2.15 Å (155° apart) and 1 K at 3.02 Å", "F3": "1 Zr at 1.98 Å and 2 K at 2.67 and 2.71 Å", "F4": "2 Zr at 2.20 Å (105° apart) and 2 K at 2.76 and 3.09 Å"}, "shortest_distances_of_other_pairs_Å": {"Zr–Zr": 3.49, "K–Zr": 3.85, "K–K": 3.94}, "lowest_mixture_of_other_formulas": [{"formula": "KZrF5", "space_group": "P-1", "share_of_atoms": 0.778, "formation_energy_eV_per_atom": -3.844, "structure_is_from": "the Materials Project"}, {"formula": "ZrF4", "space_group": "P2_1/c", "share_of_atoms": 0.139, "formation_energy_eV_per_atom": -4.045, "structure_is_from": "the Materials Project"}, {"formula": "ZrO2", "space_group": "P2_1/c", "share_of_atoms": 0.083, "formation_energy_eV_per_atom": -3.742, "structure_is_from": "the Materials Project"}], "energy_above_that_mixture_meV_per_atom": -28}, "measured": ["Measured at 293 K: a = 7.689 Å and c = 28.870 Å (Saada et al., Acta Crystallographica E, 2003; COD 2202296). The relaxed volume is 0.4% smaller. In the measured cell, the relaxed fractional coordinates put every atom within 0.09 Å of its measured place.", "Measured: volume 13.69 Å³/atom (diffraction)."], "notes_on_the_results": {"notes": ["Through its 1 O and 7 F, Zr shares edges with 3 Zr, and corners with 2 Zr. That count leaves out K.", "The relaxed crystal is itself among the listed phases, one from the Materials Project, and the Materials Project or the COD lists a sample in its space group.", "No moments survive from a start with parallel spins.", "The band gap is direct, at a point near k = (0.12, 0.13, 1.5). The conduction bands are as low at the zone-boundary point k = (0, 0, 1.5), to within 0.01 eV. Here k is in the reciprocal axes of the conventional cell."]}, "run_times": {"relaxation_and_ground_state": ["The learned potential PET-MAD, first guess at the structure, which DFT may not use (36 atoms): 12 s on 4 vCPUs (Intel Xeon).", "r²SCAN single point (36 atoms, 25 k-points, spin-polarised): 22 s on 4 vCPUs (AMD EPYC).", "r²SCAN single point (36 atoms, 108 k-points): 14 s on 16 vCPUs (AMD EPYC).", "r²SCAN relaxation (36 atoms, 25 k-points, 5 steps): 12 s on 16 vCPUs (AMD EPYC).", "r²SCAN single point with band energies, 2 runs (36 atoms, 25 k-points): 13 s (bands at 22 k-points) and 15 s (bands at 30 k-points) on 16 vCPUs (AMD EPYC).", "Together these used 17 vCPU-minutes."]}}